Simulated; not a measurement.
{"subject": "Segregation of N as an interstitial to the coincidence interface of IrAl(110) with Ta-terminated WC-type TaN(0001)", "series": ["Guests as interstitials at the coincidence interface of IrAl(110) with Ta-terminated WC-type TaN(0001), in which the guest changes", "N as an interstitial at the interfaces of IrAl (CsCl type), in which the other material or the faces that meet changes"], "method": "Plane-wave PAW r²SCAN, at a cutoff of 570 eV, with no spin–orbit coupling, zero-point energy or entropy. The periodic cell has 220 sites and one guest for every 1.14 nm² of the interface, 9.9 Å from its images. Its size is fixed, and its second interface, whose atoms are held, is 13.0 Å away across the IrAl. The learned potential PET-MAD proposed forms at the interface from 66 starts. r²SCAN relaxed 6 of those forms, mostly the likeliest to be lowest. The perfect crystal, in a cell of 128 sites, was searched likewise. Throughout, the perfect crystal included, the guest is an added atom. It may prefer another sort of site, which isn't compared here. A guest beside a vacancy wasn't tried, and a large one may lie lower there. Nor was it tried on the sites of the TaN or inside that, where it may lie lower. Relaxations ran to 0.015 eV/Å, looser than the program's default, on 4 k-points with a Gaussian smearing of 0.25 eV. Each energy is a single point on 21 k-points, at a smearing of 0.15 eV, with a search for lower electronic states, extrapolated to no smearing. In those the program solves a few k-points and interpolates to the rest, which isn't its default, and the search's trials take a coarser mesh. The other cells' meshes are about as dense. The other methods are such single points on r²SCAN's lowest structures, scaled to their own volume of IrAl: PBEsol (480 eV, lengths × 0.9984) and RPBE (480 eV, lengths × 1.0128). Neighbours are an element's atoms up to 1.25 times as far as its nearest. A Bader charge is left out where the program warned that the basins are ill-defined. A segregation energy is a form's energy less that of the guest's lowest form in the perfect crystal, so a negative one means that the interface binds it. The perfect crystal's lowest form was also relaxed in r²SCAN in a cell of 432 sites. That changes its lowest energy by -0.23 eV in r²SCAN, and the segregation energies count from there. PBEsol and RPBE take r²SCAN's change. Whether the guest would dissolve or precipitate isn't tested.", "known_errors": "In our tests on 6 cases at interfaces, twice the area moved the lowest segregation energy by 0.04 eV on average (8% of the mean size, and at most 0.11 eV), and the change in the work of separation by 0.07 eV on average (8% of the mean size, and at most 0.18 eV). Harder searches on other potentials found a form over 0.05 eV lower, in the bulk or at the interface, in none of 20 random cases, and on the faces in 4 of 20. None of those tests had a compound wire or SiO2. An added guest in a conducting compound has many forms. Perfect IrAl is barely stable against vacancies, and in r²SCAN slightly unstable. ", "lab_check": "Too few measurements could be compared to pass or fail our segregation energies at interfaces. Against the only one, a loosely measured enthalpy at Al's interface with Al₂O₃, r²SCAN bound the guest too weakly, by 57% of the measured size.", "clean_interface": {"method": "r²SCAN", "surface_cells_of_wire_and_partner": [9, 16], "angle_between_their_shortest_lattice_vectors_deg": 5.9, "wire_strain_percent": 0, "partner_principal_strains_percent": [-0.4, -4.2], "wire_thickness_A": 13.0, "partner_thickness_A": 11.1, "wire_atoms_in_a_full_layer": 18, "wire_atoms_added_at_the_interface": 0, "wires_outer_layers": [{"atoms": 18, "spacing_from_the_partners_first_layer_A": 2.38}], "pairs_across_the_interface": {"Al-N": {"shortest_A": 3.87}, "Al-Ta": {"shortest_A": 2.74, "within_3.49_A": {"pairs_per_nm2": 24.5, "mean_A": 2.96}}, "Ir-N": {"shortest_A": 3.82}, "Ir-Ta": {"shortest_A": 2.73, "within_3.73_A": {"pairs_per_nm2": 27.2, "mean_A": 3.01}}}, "work_of_separation_J_m2": 4.76, "work_of_parting_one_layer_within_the_wire_J_m2": 3.9, "found_by": "learned potentials' searches over translations and the number of the wire's formula units, with the lowest forms relaxed in r²SCAN. The orientation and termination were chosen, and the interface was kept sharp."}, "in_the_perfect_crystal": [{"form": "interstitial", "r²SCAN": {"nearest_site_of_the_clean_cell_A": 1.62, "guest_to_neighbours_A": {"Al": [1.83, 1.83], "Ir": [1.96, 1.96]}, "guest_Voronoi_volume_A3": 8.7, "largest_move_of_the_host_A": 0.35, "guest_Bader_charge_e": -1.81}}], "at_the_interface": [{"form": "interstitial, on the plane", "such_places_per_nm2": 0.88, "r²SCAN": {"nearest_site_of_the_clean_cell_A": 1.68, "guest_to_neighbours_A": {"Al": [1.87], "Ta": [2.03, 2.03, 2.1], "Ir": [2.09]}, "guest_Voronoi_volume_A3": 9.3, "largest_move_of_the_host_A": 0.2, "guest_Bader_charge_e": -1.8, "segregation_energy_eV": -3.69}}, {"form": "interstitial, on the plane", "such_places_per_nm2": 0.88, "r²SCAN": {"nearest_site_of_the_clean_cell_A": 1.83, "guest_to_neighbours_A": {"Al": [1.91], "Ta": [2.05, 2.05, 2.06], "Ir": [2.06]}, "guest_Voronoi_volume_A3": 9.2, "largest_move_of_the_host_A": 0.23, "guest_Bader_charge_e": -1.8, "segregation_energy_eV": -3.56}}, {"form": "interstitial, on the plane", "such_places_per_nm2": 0.88, "r²SCAN": {"nearest_site_of_the_clean_cell_A": 1.5, "guest_to_neighbours_A": {"Al": [1.83], "Ta": [2.01, 2.02, 2.14], "Ir": [2.14]}, "guest_Voronoi_volume_A3": 9.5, "largest_move_of_the_host_A": 0.34, "segregation_energy_eV": -3.45}}, {"form": "interstitial, on the plane", "such_places_per_nm2": 0.88, "r²SCAN": {"nearest_site_of_the_clean_cell_A": 1.69, "guest_to_neighbours_A": {"Al": [1.87], "Ta": [2.02, 2.02, 2.12], "Ir": [2.09]}, "guest_Voronoi_volume_A3": 9.5, "largest_move_of_the_host_A": 0.34, "segregation_energy_eV": -3.34}}, {"form": "interstitial, on the plane", "such_places_per_nm2": 0.88, "r²SCAN": {"nearest_site_of_the_clean_cell_A": 1.65, "guest_to_neighbours_A": {"Al": [2.0, 2.38], "Ir": [2.01], "Ta": [2.02, 2.07, 2.08], "N": [2.66]}, "guest_Voronoi_volume_A3": 9.1, "largest_move_of_the_host_A": 0.38, "guest_Bader_charge_e": -1.81, "segregation_energy_eV": -3.14}}, {"form": "interstitial, on the plane", "such_places_per_nm2": 0.88, "r²SCAN": {"nearest_site_of_the_clean_cell_A": 1.38, "guest_to_neighbours_A": {"Al": [1.8], "Ta": [1.99, 2.01, 2.18], "Ir": [2.22]}, "guest_Voronoi_volume_A3": 9.6, "largest_move_of_the_host_A": 0.46, "segregation_energy_eV": -2.98}}], "lowest_form": {"segregation_energy_eV": {"r²SCAN": -3.69, "PBEsol": -3.46, "RPBE": -3.22}, "agreement": "The methods agree on the sign. In r²SCAN, PBEsol and RPBE the interface binds the guest. They span 0.47 eV, or 13% of the largest."}, "cohesion": {"method": "The cell is parted between its two materials by 13 Å of vacuum, with a dipole correction, and relaxed. The change in the work of separation is the guest's energy on the faces less that in its lowest form at the interface (Rice and Wang's measure), so a positive one strengthens it and a negative one embrittles it. This is ideal brittle parting, with no plasticity, and it matters only as far as the guest gathers there. r²SCAN relaxed 5 of the potential's forms on the faces. The two materials stay joined at the cell's second interface.", "lab_check": "This sort missed its lab check, of the sign of a guest's effect on adhesion. With the guest in the lowest form that counted on either face, r²SCAN (in some cases r²SCAN+rVV10) had the right sign in 12 of 13 cases where it lowers a measured adhesion, and in 6 of 11 where it raises one (3 of 11 before we found values on oxides' faces unsound, and stopped counting them). With the guest kept on the wire's face those were 9 of 13 and 9 of 11. Most of the measurements are loose, and a bare face can be far more reactive than a real one.", "doubts": ["Some of these results are doubtful; see the notes after them."], "with_the_guest_on_the_face_of_the_wire": {"form": "added, 0.7 Å beyond the outermost plane of the face of IrAl", "r²SCAN": {"guest_to_neighbours_A": {"Al": [1.84, 1.84], "Ir": [2.24, 2.24]}, "largest_move_of_the_host_A": 0.32, "guest_Bader_charge_e": -1.73, "change_in_work_function_eV": -0.05, "segregation_energy_eV": -2.87}, "change_in_work_of_separation_eV_per_guest": {"r²SCAN": 0.82, "PBEsol": 0.91, "RPBE": 0.74}, "at_this_coverage": {"r²SCAN": {"J_m2": 0.12, "percent_of_the_clean_work": 2.4}}, "agreement": "The methods agree on the sign. In r²SCAN, PBEsol and RPBE it raises the work of this parting, which isn't the easiest. They span 0.17 eV, or 19% of the largest."}, "with_the_guest_on_the_face_of_the_other_material": {"form": "added, 1.2 Å beyond the outermost plane of the face of TaN", "r²SCAN": {"guest_to_neighbours_A": {"Ta": [2.01, 2.02, 2.02], "N": [2.67]}, "largest_move_of_the_host_A": 0.05, "guest_Bader_charge_e": -1.47, "change_in_work_function_eV": -0.01, "segregation_energy_eV": -5.86}, "change_in_work_of_separation_eV_per_guest": {"r²SCAN": -2.17, "PBEsol": -1.98, "RPBE": -2.2}, "at_this_coverage": {"r²SCAN": {"J_m2": -0.3, "percent_of_the_clean_work": -6.4}}, "agreement": "The methods agree on the sign. In r²SCAN, PBEsol and RPBE it lowers the work of separation of the interface. They span 0.22 eV, or 10% of the largest."}, "notes_on_the_results": {"doubts": ["In r²SCAN, on the faces, the cell without the guest is magnetic, which may be an artefact.", "The clean IrAl parts more easily within itself, so this isn't where the joint would break, and its own atoms may also gain by staying on the other face."]}}, "structure": {"about": "The lowest form at the interface, relaxed in r²SCAN, in Å, from the guest outwards. The interface is normal to z.", "cell": [[8.981, 4.234, 0.0], [-8.981, 8.467, 0.0], [-0.547, 1.34, 24.128]], "atoms": "N 0.00 0.00 0.00; Al 1.00 0.73 -1.40; Ta -1.49 -0.67 1.21; Ta 1.32 -0.99 1.19; Ir -0.48 -1.50 -1.38; Ta 0.24 1.74 1.15; Al -2.16 0.70 -1.25; N 0.03 0.06 2.65; Ir 2.50 -1.42 -1.31; Ir -0.73 2.88 -1.20; Ta -2.55 2.04 1.16; Ir -0.60 0.69 -3.39; Ta -0.39 -3.33 1.13; Ta 3.02 1.47 1.17; Ir 2.33 2.77 -1.15; Al 0.96 -1.42 -3.42; N -2.76 0.34 2.66; N 2.83 -0.22 2.61; Al 0.99 -3.53 -1.25; N 1.14 -2.60 2.64; N -1.67 -2.34 2.63; N -1.05 2.73 2.63; N 1.73 2.46 2.63; Ir -3.59 -1.46 -1.24; Al -2.08 -1.43 -3.35; Al -1.99 -3.52 -1.27; Al 3.99 0.66 -1.28; Ir 2.44 0.69 -3.43; Ta -1.46 -0.65 4.09; Ta 1.35 -0.92 4.08; Ta -4.22 -0.38 1.18; Al 0.88 2.81 -3.30; Ta 4.11 -1.26 1.11; Ta 0.24 1.74 4.08; Ta 2.46 -3.57 1.15; Ta -3.19 -3.08 1.15; Ta -0.82 4.40 1.18; Ta 1.99 4.14 1.21; Ir -3.66 2.87 -1.20; Al -2.11 2.81 -3.32; Ir -0.56 -3.54 -3.43; Ir -3.60 0.69 -3.37; Al 0.85 4.96 -1.20; Ta -2.57 2.01 4.08; Ta -0.34 -3.30 4.06; Ta 3.03 1.47 4.07; Al -5.14 0.71 -1.20; Al 3.91 -3.50 -1.23; Al 3.94 -1.42 -3.39; Ir 2.43 -3.53 -3.44; N 0.04 0.07 5.52; Al -2.12 4.97 -1.22; N 3.97 -2.85 2.63; N -3.87 2.99 2.62; N -4.46 -2.05 2.63; Al 0.92 0.69 -5.49; N -0.53 -4.98 2.60; Ir -0.58 -1.42 -5.51; Ir -0.56 -5.60 -1.23; Ir 5.48 -1.38 -1.24; N 0.63 5.10 2.65; Al -2.08 0.69 -5.47; Ta -5.33 2.27 1.15; Ta -4.26 -0.38 4.09; Ta 4.15 -1.18 4.06; Ta 2.47 -3.56 4.06; Ta -3.15 -3.03 4.06; Ir -0.59 4.95 -3.38; Ta -3.66 4.67 1.16; Ta -0.88 4.39 4.08; Ta 1.92 4.12 4.09; Ir -0.58 2.81 -5.47; N -5.55 0.61 2.66; N -2.76 0.34 5.54; N 1.16 -2.59 5.52; Ir 2.43 -1.42 -5.53; N -1.64 -2.32 5.52; N 2.85 -0.20 5.52; N 5.63 -0.49 2.60; Al -5.08 -1.43 -3.30; N -1.08 2.72 5.54; N 1.73 2.45 5.53; N -2.18 5.36 2.64; Ir 5.43 0.68 -3.43; Ir 2.41 2.81 -5.46; Al 0.93 -3.54 -5.52; Al 0.92 -5.65 -3.36; Ir -3.58 -1.43 -5.48; Al -5.09 2.82 -3.34; Al 3.93 0.69 -5.51; Al -2.06 -3.54 -5.51; Ir -3.58 2.81 -5.48; Ta -5.37 2.27 4.08; Ta -1.44 -0.64 6.98; Ta 1.36 -0.90 6.96; Ta -3.69 4.65 4.07; Ta 6.95 -1.50 1.12; Ta 0.24 1.74 6.99; Ir 5.41 -3.52 -3.41; Ir -6.60 2.87 -1.22; N 3.97 -2.85 5.52; N -3.89 2.98 5.54; Al 0.91 4.92 -5.47; Ir -6.59 0.69 -3.35; N -0.52 -4.96 5.52; N 4.53 2.19 5.52; Al -5.08 0.69 -5.46; N 0.60 5.10 5.54; Ir -0.57 0.68 -7.58; Al 3.92 -3.54 -5.52; Al -2.08 4.93 -5.49; Ta -0.33 -3.29 6.97; Ta -2.58 2.00 7.00; Ta 3.05 1.48 6.98; Al 0.91 -1.43 -7.63; Al 6.93 -1.41 -3.38; Ir 5.42 -1.43 -5.53; N -6.68 3.24 2.61; N -5.57 0.60 5.54; N 5.65 -0.47 5.51; Ir -0.57 -5.65 -5.51; Ir 2.42 0.68 -7.60; N -2.21 5.36 5.53; Al -2.08 -1.43 -7.60; Al 0.93 2.81 -7.57; Ta 6.97 -1.44 4.06; Ta -4.26 -0.37 6.99; Ta 4.16 -1.17 6.96; Ta 2.47 -3.56 6.98; Ta -3.13 -3.02 6.97; Ta -0.90 4.38 7.00; Al -2.07 2.81 -7.58; Ta 1.91 4.12 7.00; Ir -3.57 0.69 -7.57; N 0.08 0.08 8.40; Ir -0.58 -3.55 -7.63; Ta -8.16 2.50 1.13; Al 3.91 -1.43 -7.64; Ir 2.41 -3.55 -7.63; N -2.75 0.34 8.41; N 1.17 -2.55 8.40; N -1.62 -2.28 8.41; N 2.88 -0.17 8.39; N -1.09 2.70 8.45; N 1.74 2.45 8.44; Ir -6.56 2.80 -5.49; Ir -0.58 4.93 -7.59; Ta -5.39 2.27 7.00; Ta -3.71 4.64 6.99; Al -5.07 -1.43 -7.58; N -6.70 3.24 5.53; Ir 5.41 0.69 -7.62; Ta -8.18 2.53 4.07; Al 0.92 -5.66 -7.62; Al -5.06 2.81 -7.60; N 3.96 -2.84 8.41; N -3.91 2.96 8.46; N -0.53 -4.96 8.43; Al 0.92 0.69 -9.73; N 4.56 2.20 8.43; Ir -0.59 -1.42 -9.71; N 0.57 5.09 8.43; Al -2.06 0.69 -9.71; Ta 6.96 -1.44 6.98; Ta -1.37 -0.61 9.87; Ta 1.44 -0.88 9.85; Ir 5.41 -3.55 -7.62; Ir -6.56 0.69 -7.57; Ir -0.55 2.80 -9.65; Ta 0.27 1.71 9.92; N -5.58 0.60 8.43; Ir 2.40 -1.44 -9.74; N 5.67 -0.44 8.40; N -2.24 5.34 8.43; Ir 2.43 2.81 -9.65; Al 6.91 -1.43 -7.63; Ta -0.31 -3.27 9.88; Ir -3.57 -1.42 -9.68; Ta -2.59 1.95 9.93; Al 0.90 -3.56 -9.80; Ta 3.10 1.48 9.91; Al 3.90 0.69 -9.76; Al -2.10 -3.56 -9.78; Ir -3.55 2.79 -9.67; Ta -4.22 -0.35 9.89; Ta -3.08 -3.00 9.89; Ta 2.44 -3.55 9.88; Ta 4.21 -1.17 9.87; Ta -0.95 4.35 9.91; Ta 1.90 4.12 9.90; Al 0.94 4.92 -9.71; Al -5.04 0.69 -9.70; Ta -8.20 2.53 6.99; Al 3.90 -3.56 -9.80; Ir 5.39 -1.44 -9.74; Ir -0.58 -5.67 -9.72; N -6.72 3.23 8.46; Ir 2.43 -5.67 -9.70; Ta -3.76 4.61 9.89; Ta -5.46 2.19 9.94; Ir -0.57 0.73 -11.85; Al 0.85 -1.41 -11.88; Ir 2.38 0.75 -11.86; Al -2.12 -1.41 -11.86; Ta 6.94 -1.48 9.90; Al 0.97 2.83 -11.84; Al -1.98 2.81 -11.82; Ir -3.51 0.71 -11.83; Ir -0.68 -3.53 -11.92; Al 6.91 -3.55 -9.75; Al 3.85 -1.43 -11.88; Ir 2.34 -3.58 -11.93; Ir -0.51 4.89 -11.79; Al -5.07 -1.41 -11.85; Ir 5.34 0.73 -11.89; Al -4.99 2.77 -11.81; Ta -8.28 2.46 9.93; Al 0.95 -5.71 -11.84; Ir -6.48 0.68 -11.80; Ir 5.43 -3.60 -11.85; Al 6.88 -1.46 -11.87"}, "run_times": ["relaxations with the learned potential PET-MAD, which propose the guest's sites, 3 runs (128 to 220 atoms): 103 to 355 s each on 16 vCPUs (AMD EPYC, Intel Xeon).", "r²SCAN relaxation, 6 runs (128 to 129 atoms): 126 to 530 s each on 8 vCPUs (AMD EPYC).", "r²SCAN single point, with a search for lower electronic states, in the DFT code, 8 runs (128 to 221 atoms): 34 to 899 s each on one H200.", "r²SCAN single point, with a search for lower electronic states, in the DFT code, 2 runs (128 to 129 atoms): 288 to 322 s each on 16 vCPUs (AMD EPYC).", "PBEsol stresses of the perfect crystal, for its lattice, in the DFT code (2 atoms): 8 s on 16 vCPUs (AMD EPYC).", "PBEsol single point, with a search for lower electronic states, in the DFT code, 3 runs (129 to 220 atoms): 26 to 67 s each on one H200.", "PBEsol single point, with a search for lower electronic states, in the DFT code, 2 runs (128 to 221 atoms): 142 to 867 s each on 16 vCPUs (AMD EPYC).", "RPBE stresses of the perfect crystal, for its lattice, in the DFT code (2 atoms): 8 s on 16 vCPUs (AMD EPYC).", "RPBE single point, with a search for lower electronic states, in the DFT code, 3 runs (129 to 220 atoms): 30 to 72 s each on one H200.", "RPBE single point, with a search for lower electronic states, in the DFT code, 2 runs (128 to 221 atoms): 145 to 1,046 s each on 16 vCPUs (AMD EPYC, Intel Xeon).", "r²SCAN relaxation, 2 runs (220 atoms): 25 s each on one H200.", "r²SCAN relaxation, 8 runs (220 to 221 atoms): 466 to 762 s each on 16 vCPUs (AMD EPYC, Intel Xeon).", "r²SCAN single point, with a search for lower electronic states, in the DFT code (220 atoms): 1,474 s on 32 vCPUs (AMD EPYC).", "r²SCAN relaxation, in which at least one calculation stopped for want of memory, 5 runs: 665 to 3,648 s each on 16 vCPUs (AMD EPYC, Intel Xeon).", "r²SCAN relaxation, 5 runs (220 to 221 atoms): 561 to 2,132 s each on 32 vCPUs (AMD EPYC, AMD EPYC 9755, Intel Xeon).", "r²SCAN relaxation, 3 runs (221 to 433 atoms): 30 to 57 s each on one H100.", "r²SCAN single point, with a search for lower electronic states, in the DFT code, 5 runs (129 to 433 atoms): 49 to 601 s each on one H100.", "PBEsol single point, with a search for lower electronic states, in the DFT code, 2 runs (221 atoms): 77 to 79 s each on one H100.", "RPBE single point, with a search for lower electronic states, in the DFT code, 2 runs (221 atoms): 82 to 87 s each on one H100."]}